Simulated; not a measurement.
{"formula": "LiSrIn2Cl5", "space_group": "Cmc2_1", "property": "Bader charges", "method": {"name": "r²SCAN+rVV10, with Bader's analysis of the density", "program": "our DFT code", "known_error": "In our tests on over 100 crystals, our DFT code's and VASP's mean charges of an element differed by 0.01 e in the median, and by about 0.3 e at most, in perchlorates, where our DFT code's match a calculation with all the electrons."}, "notes": ["Sites are numbered by element in the order of the structure's list, and are given only where an element's atoms differ by 0.05 e or more.", "A Bader charge is not an oxidation state: in a salt it's usually smaller, and in an alloy it also counts how the atoms share the space.", "Our own script averages the atoms' charges, and gives any maximum of the density on a bond between two like atoms of a non-metal or metalloid to those atoms.", "The remaining notes are on the crystal's structure and ground state.", "The gap of a halide in r²SCAN+rVV10 is typically 25 to 35% too narrow, by our tests."], "structure": {"cell": {"a": 4.337, "b": 17.855, "c": 12.71}, "sites": [["Li", "4a", 0, 0.0434, 0], ["Sr", "4a", 0, 0.2975, 0.4065], ["In", "4a", 0, 0.377, 0.1039], ["In", "4a", 0, 0.4032, 0.7522], ["Cl", "4a", 0, 0.0123, 0.6649], ["Cl", "4a", 0, 0.1373, 0.4234], ["Cl", "4a", 0, 0.1776, 0.0523], ["Cl", "4a", 0, 0.2143, 0.7598], ["Cl", "4a", 0, 0.4616, 0.4178]], "relaxed_in": "r²SCAN+rVV10", "starting_structure": "a calculated one from the Alexandria database"}, "values": {"mean_charges_e": {"Li": 0.9, "Sr": 1.62, "In": 0.8, "Cl": -0.82}, "charges_of_unlike_sites_e": {"Cl1": -0.8, "Cl2": -0.8, "Cl3": -0.84, "Cl4": -0.82, "Cl5": -0.86}, "mean_basin_volumes_Å3": {"Li": 3.7, "Sr": 18.7, "In": 29.2, "Cl": 33.0}}, "ground_state": {"method": "r²SCAN+rVV10", "program": "our DFT code", "energy_above_hull_meV_per_atom": 63, "magnetic_order": "none"}, "run_times": {"this_property": ["Our DFT code, r²SCAN+rVV10 single point with Bader charges (18 atoms, 96 k-points): 28 s on 16 vCPUs (Intel Xeon)."]}}